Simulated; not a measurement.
{"formula": "Na2BiPuO6", "space_group": "R3", "property": "relaxed structure and formation energy", "method": {"name": "r²SCAN+U (U = 1 eV on Pu)", "program": "dft", "known_error": "On 18 oxides and halides of Np and Pu in our tests, each left out of the fit of its elements' energies, it missed measured formation enthalpies by 0.04 eV per atom on average, but, partly against estimated enthalpies, it put some halides 0.05 to 0.27 too low."}, "notes": ["A learned potential took the relaxation's first steps, and DFT finished it. No distortion of lower symmetry was looked for, except any that an order of spins or orbitals brings, so the crystal may be unstable against one.", "The values with spin–orbit coupling rest on a further run, with no atom moved and the spins started along c. All the others leave it out. Without spin–orbit coupling, the formation energy of a compound of Pb or Bi is probably too low.", "The hull is built from a list of measured and predicted phases of these elements, in the same method. Most of those were relaxed by a learned potential and then loosely by DFT, which in a few left the potential's cell as it was.", "The energies of the metals with a U, and of O₂, F₂ and Cl₂, each have a shift that is fitted to measured formation enthalpies.", "The density takes Pu's mass number as 244.", "A label such as Na1 counts that element's sites, in the structure's order.", "The formation energy is relative to bcc Na, rhombohedral Bi, Pu's fitted energy and O₂'s fitted energy.", "Our list of phases has no other structure of this formula, so none was compared.", "The moments on plutonium are the spins alone, without the orbital moment, which opposes the spin and is usually as large or larger. The real moments on plutonium, and their order, may be quite different, or they may vanish.", "Plutonium has no stable isotope, so this crystal is radioactive.", "Its gap is called direct or indirect in the zone of the magnetic cell, which is twice as large as the crystal's primitive cell and folds its bands.", "Its two gaps alone don't show whether spin–orbit coupling has inverted the bands.", "The formation energy isn't corrected for spin–orbit coupling.", "In our tests on NpO₂ and PuO₂, the gap in r²SCAN+U was 0.9 to 1.4 eV too narrow (against the measured gaps in McCleskey et al., J. Appl. Phys. 113, 013515, 2013).", "With spin–orbit coupling a gap in r²SCAN+U is usually too narrow, unless the bands are inverted, so it needn't be nearer the real one than the gap without.", "r²SCAN+U can choose the wrong magnetic order, or give one to a crystal that really has none."], "caution": "Some of these results are doubtful; see the notes after them.", "values": {"formation_energy_eV_per_atom": -1.997, "energy_above_hull_meV_per_atom": 81, "band_gap_eV": 1.09, "gap_is_direct": false, "least_direct_gap_eV": 1.14, "density_g_per_cm3": 6.92, "volume_Å3_per_atom": 14.28, "magnetic_order": "antiferromagnetic", "kind_of_order_is_decided_in_this_method": true, "net_moment_μB_per_formula_unit": 0.0, "band_gap_with_spin_orbit_eV": 0.71, "dimensions_of_bonding": 3, "is_polar": true, "nearest_neighbours_Å": {"Pu–O": 2.01, "Bi–O": 2.27, "Na–O": 2.33}, "neighbours": {"Na1": "6 O (3 at 2.33 and 3 at 2.64 Å)", "Na2": "6 O (3 at 2.36 and 3 at 2.66 Å)", "Bi": "6 O (3 at 2.27 and 3 at 2.35 Å) [BiO₆ octahedron, angles 87 to 95°]", "Pu": "6 O (3 at 2.01 and 3 at 2.02 Å) [PuO₆ octahedron]", "O1": "1 Pu at 2.01 Å, 1 Bi at 2.35 Å and 2 Na at 2.36 and 2.64 Å", "O2": "1 Pu at 2.02 Å, 1 Bi at 2.27 Å and 2 Na at 2.33 and 2.66 Å"}, "shortest_distances_of_other_pairs_Å": {"Na–Bi": 3.3, "Na–Pu": 3.31}, "lowest_mixture_of_other_formulas": [{"formula": "NaBiO3", "space_group": "R-3", "share_of_atoms": 0.5, "formation_energy_eV_per_atom": -1.365, "structure_is_from": "the Materials Project"}, {"formula": "Na2PuO4", "space_group": "Pbam", "share_of_atoms": 0.35, "formation_energy_eV_per_atom": -2.438, "structure_is_by_analogy": true}, {"formula": "PuO2", "space_group": "Fm-3m", "share_of_atoms": 0.15, "formation_energy_eV_per_atom": -3.613, "structure_is_from": "the Materials Project"}], "energy_above_that_mixture_meV_per_atom": 81}, "structure": {"cell": {"a": 5.785, "c": 14.779}, "sites": [["Na", "3a", 0, 0, 0], ["Na", "3a", 0, 0, 0.4948], ["Bi", "3a", 0, 0, 0.2236], ["Pu", "3a", 0, 0, 0.7189], ["O", "9b", 0.0195, 0.4078, 0.46], ["O", "9b", 0.0781, 0.7114, 0.3039]], "relaxed_in": "r²SCAN+U (U = 1 eV on Pu)", "before_relaxation": {"source": "a calculated one from the Alexandria database", "space_group": "R3", "cell": {"a": 5.859, "c": 14.92}, "sites": [["Na", "3a", 0, 0, 0], ["Na", "3a", 0, 0, 0.4967], ["Bi", "3a", 0, 0, 0.2267], ["Pu", "3a", 0, 0, 0.7229], ["O", "9b", 0.0214, 0.4104, 0.4642], ["O", "9b", 0.0807, 0.7131, 0.3086]]}}, "notes_on_the_results": {"notes": ["Through its 6 O, Na1 shares a face with 1 Bi, edges with 3 Pu, and corners with 6 Na (Na–O–Na 110 to 114°) and 3 Bi. Through its 6 O, Na2 shares a face with 1 Pu, edges with 3 Bi, and corners with 6 Na (Na–O–Na 110 to 114°) and 3 Pu. Through its 6 O, Bi shares a face with 1 Na, edges with 3 Na, and corners with 3 Na and 6 Pu. Through its 6 O, Pu shares a face with 1 Na, edges with 3 Na, and corners with 3 Na and 6 Bi.", "Occupations of the f shells' natural orbitals, out of 1 for each spin, with U = 1 eV on Pu: Pu, majority 0.99, 0.53 × 3, 0.23, 0.22 × 2 and minority 0.34, 0.33 × 2, 0.19 × 3, 0.00. These 5f orbitals are found without spin–orbit coupling, which would mix them, so the real states are combinations of them.", "The electrons with a U may settle in several states, and this is the lowest that a search found in this cell."]}, "run_times": {"relaxation_and_ground_state": ["The learned potential PET-OMat, first guess at the structure, which DFT may not use (10 atoms): 10 s on 4 vCPUs (AMD EPYC).", "r²SCAN+U single point, 9 runs: from 16 s (10 atoms, 98 k-points, light settings) to 82 s (20 atoms, 24 k-points, spin-polarised, light settings) on 4 vCPUs (Intel Xeon), summing to 6.2 min.", "r²SCAN+U single point, 6 runs (spin-polarised): from 14 s (20 atoms, 54 k-points, light settings) to 99 s (20 atoms, 200 k-points) on 16 vCPUs, summing to 3.9 min.", "r²SCAN+U search for the lowest filling of the orbitals, 2 runs (spin-polarised, light settings): 41 s (20 atoms, 12 k-points) and 83 s (10 atoms, 16 k-points) on 4 vCPUs (Intel Xeon).", "r²SCAN+U relaxation, 2 runs (spin-polarised): 1.7 min (10 atoms, 5×5×5 k-mesh, 9 steps) and 2.5 min (20 atoms, 32 k-points, 5 steps) on 16 vCPUs (Intel Xeon).", "r²SCAN+U single point with band energies, 3 runs (20 atoms, spin-polarised): from 23 s (24 k-points, bands at 11 k-points) to 2.1 min (200 k-points, bands at 144 k-points) on 16 vCPUs (AMD EPYC), summing to 4.3 min.", "r²SCAN+U+SOC single point with band energies, 2 runs (20 atoms, 24 k-points): 2.7 min (bands at 11 k-points) and 13 min (with a search for the band edges over many further k-points) on 16 vCPUs.", "Together these used 8.1 vCPU-hours."]}}